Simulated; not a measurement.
{"formula": "NaCl·2H2O", "space_group": "P2_1/c", "property": "one free layer's structure and bands, and the energy to peel it off the crystal", "method": {"name": "r²SCAN+rVV10, with HSE06 for the gap that is marked so", "program": "dft", "known_error": "In our tests its exfoliation energies lay within the wide scatter of measurements for three crystals and 35% under the one measurement for a fourth, the gaps of 11 monolayers were on average a fifth narrower than tunnelling spectra give on a substrate (which itself narrows them), and the ionisation energies of three dichalcogenides were within 0.15 eV of the usual values on a substrate, so that with the narrow gaps their affinities came out 0.4 to 0.6 eV too large, while wide-gap BN's ionisation energy was 1.5 eV too small. Those tests were all without HSE06."}, "notes": ["Energies are for each Å² that the layer has in the crystal.", "The layers touch through hydrogen atoms and may be held by hydrogen bonds, which hold none of the crystals in our tests.", "The layer's values leave out spin–orbit coupling.", "The shortest contact between the crystal's layers is H–Cl.", "The layer was relaxed with about 14 Å of vacuum between its images, keeping its symmetry, and wasn't tested for distortions or unstable vibrations. Its cell is converged to about 0.3% by its stress, with any steps made between relaxations in fixed cells.", "The space group and the ground state are the bulk crystal's, as are the sizes of the errors in the later notes, though their warnings about the method hold for the layer too.", "The remaining notes are on the crystal's structure and ground state.", "The gap in r²SCAN+rVV10 is typically 20 to 30% too narrow, by our tests."], "caution": "Some of these results are doubtful; see the notes after them.", "structure": {"free_layer": {"layer_group_in_its_standard_setting": "p2_1/b11", "cell": {"a": 6.257, "b": 9.762, "gamma": 90.0}, "columns": ["element", "x", "y", "height_Å"], "atoms": [["Na", 0.4554, 0.8318, -0.206], ["Na", 0.9554, 0.6682, -0.206], ["Na", 0.0446, 0.3318, 0.206], ["Na", 0.5446, 0.1682, 0.206], ["O", 0.2743, 0.6755, -1.537], ["O", 0.7743, 0.8245, -1.537], ["O", 0.3599, 0.0274, -1.433], ["O", 0.8599, 0.4726, -1.433], ["O", 0.1401, 0.5274, 1.433], ["O", 0.6401, 0.9726, 1.433], ["O", 0.2257, 0.1755, 1.537], ["O", 0.7257, 0.3245, 1.537], ["H", 0.2301, 0.6937, -2.44], ["H", 0.7301, 0.8063, -2.44], ["H", 0.4305, 0.0833, -2.096], ["H", 0.9305, 0.4167, -2.096], ["H", 0.3195, 0.5785, -1.533], ["H", 0.8195, 0.9215, -1.533], ["H", 0.2103, 0.0575, -1.458], ["H", 0.7103, 0.4425, -1.458], ["H", 0.2897, 0.5575, 1.458], ["H", 0.7897, 0.9425, 1.458], ["H", 0.1805, 0.0785, 1.533], ["H", 0.6805, 0.4215, 1.533], ["H", 0.0695, 0.5833, 2.096], ["H", 0.5695, 0.9167, 2.096], ["H", 0.2699, 0.1937, 2.44], ["H", 0.7699, 0.3063, 2.44], ["Cl", 0.3863, 0.3726, -1.471], ["Cl", 0.8863, 0.1274, -1.471], ["Cl", 0.1137, 0.8726, 1.471], ["Cl", 0.6137, 0.6274, 1.471]], "relaxed_in": "r²SCAN+rVV10"}, "bulk_crystal": {"cell": {"a": 6.281, "b": 10.021, "c": 6.423, "beta": 115.24}, "sites": [["Na", "4e", 0.0183, 0.1692, 0.4535], ["O", "4e", 0.2156, 0.6785, 0.8296], ["O", "4e", 0.2319, 0.0101, 0.7345], ["H", "4e", 0.2248, 0.5874, 0.7798], ["H", "4e", 0.2527, 0.0418, 0.8856], ["H", "4e", 0.3744, 0.6955, 0.9451], ["H", "4e", 0.386, 0.5212, 0.2536], ["Cl", "4e", 0.2904, 0.122, 0.2159]], "relaxed_in": "r²SCAN+rVV10", "starting_structure": "a measured one from the Crystallography Open Database"}}, "values": {"exfoliation_energy_meV_per_Å2": 31.4, "exfoliation_energy_meV_per_atom": 63, "exfoliation_energy_without_relaxing_the_layer_meV_per_Å2": 42.7, "layer_band_gap_eV": 5.18, "layer_gap_is_direct": true, "layer_valence_top_at": "Γ", "layer_conduction_bottom_at": "Γ", "layer_band_gap_hse06_eV": 5.7, "layer_ionisation_energy_eV": 6.34, "layer_electron_affinity_eV": 1.16, "layer_magnetic_order": "none", "layer_thickness_between_outermost_nuclei_Å": 4.88, "layer_strain_when_freed_percent": -2.6, "layer_spacing_in_the_crystal_Å": 5.68, "shortest_contact_between_layers_Å": 2.2}, "ground_state": {"method": "r²SCAN+rVV10", "program": "dft", "energy_above_hull_meV_per_atom": 6, "magnetic_order": "none"}, "notes_on_the_results": {"notes": ["The layer changes its shape when it's freed, with atoms moving by up to 1.0 Å.", "In the search for a better stacking of the layers, at least one stacking formed or broke a bond as its atoms relaxed, and is counted as it was before that.", "Where the edges lie is less sure than the gap, since other valleys may come close.", "In HSE06, by the DFT code, at the same positions and without spin–orbit coupling, the layer's gap is 5.70 eV, direct or nearly so. The crystal's gap in HSE06 is 6.63 eV.", "The lowest empty level lies so near the vacuum's that it may be a diffuse state, which spreads out from the layer's faces. Its depth, and so the gap and the affinity, can depend much on the functional."]}, "run_times": {"this_property": ["r²SCAN+rVV10 single point, 19 runs (32 atoms): from 7 s to 12 s (both of those: 60 k-points) on 16 vCPUs (AMD EPYC), summing to 2.8 min.", "r²SCAN+rVV10 relaxation in a fixed cell, 10 runs (32 atoms): from 13 s (12 k-points, cell with vacuum, 6 steps) to 28 s (60 k-points, 14 steps) on 16 vCPUs (AMD EPYC), summing to 3.3 min.", "r²SCAN+rVV10 single point with band energies, 2 runs (32 atoms, 12 k-points, cell with vacuum): 14 s (bands at 25 k-points) and 17 s (bands at 46 k-points) on 16 vCPUs (AMD EPYC).", "HSE06 single point with band energies (32 atoms, 6 k-points, bands at 2 k-points, cell with vacuum): 19 s on 32 vCPUs (AMD EPYC).", "HSE06 single point with band energies (32 atoms, 18 k-points, bands at 1 k-point): 20 s on 16 vCPUs (AMD EPYC).", "Together these used 2.0 vCPU-hours."]}}